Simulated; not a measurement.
{"formula": "TaNiPd2", "space_group": "Pmmn", "property": "plasma frequency and Fermi velocity", "method": {"name": "r²SCAN", "program": "The DFT code and BoltzTraP2 26.3.1", "known_error": "In our tests on 28 metals, its plasma frequencies missed the measured ones by 13% in the median and were mostly too high, most of all in the magnets Fe and FeSn, at 1.7 and 2.6 times the measured."}, "notes": ["BoltzTraP2 interpolated the bands from 777 irreducible k-points. The sums over the Fermi surface are at 300 K, without spin–orbit coupling. The plasma frequency is Drude's, unscreened. All electrons are taken to have one mean free path λ, which isn't calculated. Correlations that make electrons heavier are left out."], "values": {"plasma_frequency_eV": 3.86, "rms_fermi_velocity_1e5_m_per_s": 4.02, "resistivity_times_mean_free_path_1e-16_ohm_m2": 14.6, "lowest_plasma_frequency_eV": 3.14, "highest_plasma_frequency_eV": 4.18, "resistivity_times_mean_free_path_along_best_axis_1e-16_ohm_m2": 11.6, "resistivity_times_mean_free_path_along_worst_axis_1e-16_ohm_m2": 23.9}, "structure": {"origin_choice": 2, "cell": {"a": 4.427, "b": 5.354, "c": 4.8}, "sites": [["Ta", "2a", 0.25, 0.25, 0.1441], ["Ni", "2b", 0.25, 0.75, 0.1576], ["Pd", "4e", 0.25, 0.5, 0.666]], "relaxed_in": "r²SCAN", "starting_structure": "a calculated one from the Alexandria database"}, "ground_state": {"method": "r²SCAN", "program": "dft", "energy_above_hull_meV_per_atom": 44, "magnetic_order": "none"}, "notes_on_the_results": {"notes": ["The plasma frequency is 4.18 eV along a, 4.18 along b and 3.14 along c, with a root mean square of 3.86. On their own k-mesh, these sums have 0.50 states per eV and atom at the Fermi level.", "The resistivity times λ is 11.6 × 10⁻¹⁶ Ω m² along b, 12.9 along a and 23.9 along c, with a harmonic mean of 14.6."]}, "run_times": {"this_property": ["r²SCAN single point with band energies (8 atoms, 420 k-points, bands at 128 k-points): 11 s on 4 vCPUs (AMD EPYC).", "r²SCAN single point with band energies, 4 runs (8 atoms, 420 k-points): from 6 s (bands at 300 k-points) to 25 s (bands at 320 k-points) on 16 vCPUs, summing to 51 s.", "BoltzTraP2, band interpolation and Boltzmann transport, 3 runs (8 atoms, 6 bands): from 4 s (128 irreducible k-points) to 5 s (777 irreducible k-points) on 4 vCPUs (Intel Xeon), summing to 13 s.", "Together these used 15 vCPU-minutes."]}}